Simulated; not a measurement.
{"formula": "Sc2Mg3Zn3", "space_group": "R3m", "property": "electric field gradients and quadrupole couplings", "method": {"name": "r²SCAN", "program": "dft", "known_error": "In our tests on 74 crystals, 83 quadrupole couplings of various elements lay typically 10% from the measured ones, and within 25% four times in five, though small ones can be far off."}, "notes": ["The gradients are for atoms at rest. Vzz is the tensor's principal value of largest size. A coupling is the size of eQVzz/h, for the isotope's tabulated quadrupole moment Q (Stone, IAEA, INDC(NDS)-0833, 2021). A site's number counts its element's sites in the structure's order."], "values": {"sites": {"Sc1": {"Vzz_1e21_V_per_m2": -0.29, "asymmetry": 0.0, "Vzz_axis": "along c (towards a neighbouring Zn)", "isotope": "45Sc", "quadrupole_coupling_size_MHz": 1.55, "highest_NQR_line_MHz": 0.333}, "Sc2": {"Vzz_1e21_V_per_m2": 0.23, "asymmetry": 0.0, "Vzz_axis": "along c (along its bonds to Mg and Zn)", "isotope": "45Sc", "quadrupole_coupling_size_MHz": 1.2, "highest_NQR_line_MHz": 0.258}, "Mg1": {"Vzz_1e21_V_per_m2": -0.15, "asymmetry": 0.0, "isotope": "25Mg", "quadrupole_coupling_size_MHz": 0.698, "highest_NQR_line_MHz": 0.209}, "Mg2": {"Vzz_1e21_V_per_m2": -0.27, "asymmetry": 0.0, "isotope": "25Mg", "quadrupole_coupling_size_MHz": 1.31, "highest_NQR_line_MHz": 0.394}, "Mg3": {"Vzz_1e21_V_per_m2": 0.1, "asymmetry": 0.0, "isotope": "25Mg", "quadrupole_coupling_size_MHz": 0.465, "highest_NQR_line_MHz": 0.139}, "Zn1": {"Vzz_1e21_V_per_m2": 0.77, "asymmetry": 0.0, "isotope": "67Zn", "quadrupole_coupling_size_MHz": 2.28, "highest_NQR_line_MHz": 0.684}, "Zn2": {"Vzz_1e21_V_per_m2": 0.3, "asymmetry": 0.0, "isotope": "67Zn", "quadrupole_coupling_size_MHz": 0.9, "highest_NQR_line_MHz": 0.27}, "Zn3": {"Vzz_1e21_V_per_m2": 0.1, "asymmetry": 0.0, "isotope": "67Zn", "quadrupole_coupling_size_MHz": 0.284, "highest_NQR_line_MHz": 0.085}}}, "structure": {"cell": {"a": 4.712, "c": 23.139}, "sites": [["Sc", "3a", 0, 0, 0], ["Sc", "3a", 0, 0, 0.4843], ["Mg", "3a", 0, 0, 0.2375], ["Mg", "3a", 0, 0, 0.6153], ["Mg", "3a", 0, 0, 0.7445], ["Zn", "3a", 0, 0, 0.1186], ["Zn", "3a", 0, 0, 0.3609], ["Zn", "3a", 0, 0, 0.8712]], "relaxed_in": "r²SCAN", "starting_structure": "a calculated one from the Alexandria database"}, "ground_state": {"method": "r²SCAN", "program": "dft", "energy_above_hull_meV_per_atom": 23, "magnetic_order": "none"}, "notes_on_the_results": {"notes": ["At Mg1, Mg2, Mg3, Zn1, Zn2 and Zn3, a coarser mesh of k-points may change the gradient by up to a quarter, or by 0.04 × 10²¹ V/m² where it is small."]}, "run_times": {"this_property": ["r²SCAN single point with electric field gradients, 2 runs (8 atoms): 14 s (1,372 k-points) and 19 s (2,916 k-points) on 16 vCPUs (AMD EPYC)."]}}